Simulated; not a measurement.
{"material": "amorphous SiO₂/largely crystalline HfO₂ with an oxide layer of 50% La and 50% Li", "family": "dipole layers between amorphous silica and largely crystalline hafnia", "design": {"dopant": "La", "codopant": "Li", "share": 50}, "added_cations_1e14_per_cm2": {"La": 3.63, "Li": 3.63}, "method": "Learned potentials made this structure. NEP89 quenched the two films, and PET-MAD relaxed them, and then, with every mass set to 25 u, melted the middle of the stack at 5000 K, held it at 3200 K for 4.5 ps, cooled it to 1400 K in 9 ps and then to 100 K, and relaxed it. r²SCAN at 500 eV (PAW, Γ point, dipole correction) then relaxed it for up to 12 steps, towards 0.12 eV/Å. Atoms tagged 0 stayed where the potentials put them, and those tagged 2 moved as one body. The undoped stacks' and crystalline oxides' values were calculated beforehand in the DFT code, with the same PAW files. A threshold shift is the vacuum step of a blank, which is the same stack with a layer of HfO₂, less this stack's.", "check_against_measurements": "This method missed its check: for six elements, differences between mean shifts were 0.32 V off, where 0.25 was allowed and predicting no change gives 0.44. That supports a large change's direction, and not its size. The other quantities are unchecked. No measured shift was compared for Li.", "limits": "There is no silicon channel, gate metal or fixed charge, and the layer was put at the interface by hand. The potentials have no explicit long-range electrostatics. PET-MAD's energies favour large dipoles more than r²SCAN's do, so it probably exaggerates differences between layers. The slab's free faces can set its gap. The melt's height is fixed by an assumed volume for each oxide, which the added thickness mostly repeats.", "note": "This is one small glass. Its step scatters from glass to glass by 0.6 to 1.2 V, depending on the layer, so only the mean of many is a prediction. A state's shares are as the DFT code divides it among the atoms, and another division would give other shares.", "zero_of_the_shifts": "The blank only adds HfO₂ to HfO₂, which should shift nothing, yet its vacuum step lies 0.26 ± 0.05 V from that of the stack with no layer, for an unknown cause. So the zero of these shifts is unsure by about that much, and those from the blank were mostly more negative than the measured ones.", "threshold_shift_of_all_cells_V": {"mean": -0.989, "standard_error": 0.079, "cells": 128, "mean_from_the_stack_with_no_layer": -0.724}, "r2SCAN": {"vacuum_step_hafnia_less_silica_eV": 0.186, "slab_gap_eV": 3.822, "highest_filled_state_shares": {"Si": 0.0, "O": 0.96, "Hf": 0.04, "Li": 0.0, "La": 0.0}, "lowest_empty_state_shares": {"Si": 0.06, "O": 0.52, "Hf": 0.28, "Li": 0.04, "La": 0.11}, "threshold_shift_V": -1.591, "largest_force_left_eV_per_angstrom": 0.047, "dopants": {"La": {"effective_coordination_number": 5.41, "oxygen_bond_angstrom": 2.422, "share_of_its_oxygens_on_Si": 0.4, "share_of_its_oxygens_on_Hf": 0.85}, "Li": {"effective_coordination_number": 3.09, "oxygen_bond_angstrom": 1.934, "share_of_its_oxygens_on_Si": 0.54, "share_of_its_oxygens_on_Hf": 0.62}}, "Si_O_Si_bridges": 42, "oxygens_on_one_Si": 12, "O_O_bonds": 0}, "structure_from_the_learned_potentials": {"cell_angstrom": [10.5, 10.5, 28.0], "elements": "Si O Si O O Si Si O Si O O O O Si O Si O O O O Si O Si O O Si Si Si O O O O Si O O Si O O O Si O O O Si O Si O O O O O O O Si Si O O O O O O O Si Si Si O Si O O Si O O O Hf O O O Hf Hf O Hf O O O O O O O O O O Hf O O O Hf O O O Hf O O O O O Hf O O O Hf O Hf O Hf Hf O Hf O O O O O Hf Hf O Hf Hf O O O Hf O Hf Hf O O Hf O O O Hf O Hf Hf Li Li O O O La O La Li O La La O O Li O", "tags": "0000110001101111111110100001111010101101010011010100110011100000000011001221112122121221222111111121221122212212212212111222111122122112212221111111111111111111", "positions_angstrom": [[4.75, 7.036, 8.451], [2.42, 5.132, 5.705], [0.911, 1.338, 5.97], [9.968, 1.146, 5.201], [8.301, 0.349, 11.687], [7.344, 5.672, 9.109], [4.015, 5.354, 6.083], [6.361, 6.863, 8.661], [9.177, 10.267, 5.634], [10.044, 7.986, 9.411], [5.714, 0.743, 11.638], [8.077, 5.046, 7.804], [2.675, 4.031, 12.67], [4.274, 0.628, 10.848], [6.453, 4.656, 10.016], [9.381, 7.301, 10.736], [3.14, 4.205, 10.035], [7.535, 6.513, 14.658], [4.543, 0.836, 9.27], [2.032, 8.713, 9.483], [1.74, 4.662, 9.268], [4.184, 5.686, 7.692], [3.052, 8.254, 10.67], [8.884, 2.545, 7.916], [4.571, 6.675, 5.294], [6.017, 2.934, 6.058], [1.333, 4.062, 6.298], [7.139, 1.296, 11.095], [2.61, 7.524, 12.022], [6.791, 4.948, 12.801], [3.733, 9.664, 11.238], [9.097, 10.41, 7.274], [10.342, 2.297, 13.683], [2.568, 8.235, 5.314], [3.178, 1.734, 11.355], [8.727, 3.839, 6.942], [0.509, 10.136, 11.791], [7.098, 1.165, 9.486], [7.56, 3.459, 5.853], [6.874, 5.037, 14.464], [10.188, 4.301, 6.305], [7.525, 2.824, 11.471], [1.618, 2.688, 5.464], [0.97, 7.788, 8.666], [1.545, 6.252, 8.867], [9.9, 0.626, 11.311], [4.386, 8.223, 7.39], [10.212, 2.07, 12.026], [6.209, 0.022, 7.31], [9.854, 0.948, 9.731], [0.701, 8.116, 7.132], [10.209, 9.089, 5.113], [0.657, 4.294, 10.416], [3.436, 3.392, 11.408], [6.171, 10.5, 5.68], [0.667, 1.459, 7.57], [8.47, 6.091, 10.163], [5.007, 3.416, 11.72], [4.198, 7.367, 9.921], [5.818, 1.536, 5.218], [7.659, 10.104, 5.104], [1.819, 3.884, 7.82], [4.148, 8.184, 5.768], [5.887, 1.155, 8.419], [1.2, 8.951, 5.828], [4.926, 4.071, 5.665], [9.696, 1.158, 8.16], [5.078, 9.391, 5.178], [9.11, 1.574, 14.408], [6.446, 4.07, 11.522], [1.77, 10.483, 5.84], [5.759, 2.565, 7.628], [2.185, 9.712, 14.117], [4.302, 2.531, 22.472], [0.302, 9.535, 20.884], [7.146, 4.225, 19.27], [1.777, 2.271, 16.954], [2.858, 8.049, 17.242], [6.968, 7.781, 21.369], [1.223, 1.666, 14.209], [4.305, 6.03, 22.471], [3.159, 0.782, 22.894], [7.314, 0.007, 16.183], [5.601, 7.78, 22.841], [1.522, 6.443, 16.921], [0.304, 6.033, 20.883], [5.552, 9.534, 20.885], [8.684, 8.273, 11.761], [0.349, 4.281, 22.838], [8.078, 2.531, 21.08], [8.08, 6.032, 21.078], [0.999, 5.138, 12.552], [7.171, 7.78, 19.267], [6.511, 0.88, 19.112], [7.361, 5.872, 17.176], [8.253, 6.05, 18.853], [9.835, 4.898, 18.06], [6.245, 9.007, 13.739], [8.408, 4.282, 22.891], [0.893, 6.022, 18.729], [5.55, 2.533, 20.885], [3.16, 7.782, 22.893], [10.356, 3.946, 13.698], [3.774, 9.66, 16.276], [0.299, 2.53, 20.881], [9.554, 2.53, 22.468], [3.158, 4.282, 22.896], [6.329, 8.23, 16.79], [5.6, 4.28, 22.841], [9.556, 9.531, 22.472], [4.268, 7.271, 18.333], [9.553, 6.03, 22.469], [0.352, 0.783, 22.84], [5.361, 6.246, 17.068], [1.717, 4.282, 21.368], [2.83, 9.532, 21.081], [2.257, 0.498, 15.733], [5.552, 6.031, 20.884], [9.418, 8.19, 15.205], [9.79, 7.386, 18.601], [4.648, 4.332, 17.787], [8.41, 0.784, 22.896], [4.304, 9.532, 22.47], [6.967, 0.782, 21.37], [7.895, 3.933, 15.11], [7.029, 9.589, 18.294], [7.462, 8.606, 15.221], [1.288, 9.572, 17.028], [2.827, 2.532, 21.083], [2.831, 6.031, 21.081], [5.844, 2.9, 18.672], [5.6, 0.783, 22.843], [1.717, 0.781, 21.366], [0.219, 9.392, 18.735], [6.214, 2.341, 16.831], [8.079, 9.532, 21.088], [1.719, 7.782, 21.367], [3.837, 1.655, 15.284], [8.41, 7.779, 22.895], [0.351, 7.783, 22.84], [6.966, 4.282, 21.367], [1.614, 4.181, 19.22], [8.051, 1.994, 16.077], [0.554, 2.537, 18.508], [7.233, 9.209, 12.184], [9.612, 3.342, 10.653], [1.723, 7.915, 19.184], [1.011, 6.281, 14.127], [3.885, 6.954, 15.786], [4.048, 8.358, 13.989], [1.107, 0.748, 19.215], [9.711, 5.799, 15.696], [5.258, 0.652, 16.029], [8.9, 9.918, 18.289], [0.29, 8.427, 13.36], [3.424, 3.723, 15.781], [5.412, 4.965, 15.153], [0.039, 6.617, 11.636], [1.936, 0.608, 12.732], [9.377, 2.242, 17.452]]}, "structure_after_r2SCAN": {"cell_angstrom": [10.5, 10.5, 28.0], "elements": "Si O Si O O Si Si O Si O O O O Si O Si O O O O Si O Si O O Si Si Si O O O O Si O O Si O O O Si O O O Si O Si O O O O O O O Si Si O O O O O O O Si Si Si O Si O O Si O O O Hf O O O Hf Hf O Hf O O O O O O O O O O Hf O O O Hf O O O Hf O O O O O Hf O O O Hf O Hf O Hf Hf O Hf O O O O O Hf Hf O Hf Hf O O O Hf O Hf Hf O O Hf O O O Hf O Hf Hf Li Li O O O La O La Li O La La O O Li O", "tags": "0000110001101111111110100001111010101101010011010100110011100000000011001221112122121221222111111121221122212212212212111222111122122112212221111111111111111111", "positions_angstrom": [[4.75, 7.036, 8.451], [2.42, 5.132, 5.705], [0.911, 1.338, 5.97], [9.968, 1.146, 5.201], [8.268, 0.331, 11.665], [7.344, 5.671, 9.106], [4.015, 5.354, 6.083], [6.361, 6.863, 8.661], [9.177, 10.267, 5.634], [10.024, 7.981, 9.362], [5.672, 0.801, 11.62], [8.077, 5.046, 7.804], [2.653, 4.055, 12.671], [4.245, 0.672, 10.823], [6.449, 4.634, 9.972], [9.396, 7.301, 10.708], [3.125, 4.254, 10.041], [7.538, 6.623, 14.544], [4.523, 0.854, 9.24], [2.025, 8.718, 9.474], [1.726, 4.67, 9.259], [4.184, 5.686, 7.692], [3.053, 8.281, 10.666], [8.884, 2.545, 7.916], [4.571, 6.675, 5.294], [6.017, 2.934, 6.058], [1.333, 4.062, 6.298], [7.116, 1.301, 11.096], [2.623, 7.564, 12.022], [6.806, 5.014, 12.719], [3.726, 9.7, 11.194], [9.097, 10.41, 7.274], [10.226, 2.336, 13.617], [2.568, 8.235, 5.314], [3.148, 1.779, 11.32], [8.727, 3.839, 6.942], [0.505, 10.146, 11.737], [7.09, 1.159, 9.484], [7.56, 3.459, 5.853], [6.862, 5.155, 14.382], [10.188, 4.301, 6.305], [7.507, 2.828, 11.46], [1.618, 2.688, 5.464], [0.97, 7.788, 8.666], [1.543, 6.255, 8.844], [9.864, 0.611, 11.289], [4.386, 8.223, 7.39], [10.167, 2.067, 11.966], [6.209, 0.022, 7.31], [9.823, 0.928, 9.714], [0.701, 8.116, 7.132], [10.209, 9.089, 5.113], [0.622, 4.269, 10.362], [3.422, 3.429, 11.408], [6.171, 10.5, 5.68], [0.667, 1.459, 7.57], [8.46, 6.095, 10.164], [4.993, 3.457, 11.71], [4.192, 7.381, 9.912], [5.818, 1.536, 5.218], [7.659, 10.104, 5.104], [1.819, 3.884, 7.82], [4.148, 8.184, 5.768], [5.887, 1.155, 8.419], [1.2, 8.951, 5.828], [4.926, 4.071, 5.665], [9.696, 1.158, 8.16], [5.078, 9.391, 5.178], [8.949, 1.637, 14.281], [6.442, 4.084, 11.49], [1.77, 10.483, 5.84], [5.759, 2.565, 7.628], [2.167, 9.806, 14.034], [4.189, 2.625, 22.347], [0.189, 9.629, 20.759], [7.049, 4.314, 19.138], [1.763, 2.362, 16.863], [2.782, 8.141, 17.158], [6.855, 7.875, 21.245], [1.088, 1.708, 14.176], [4.191, 6.124, 22.346], [3.046, 0.876, 22.769], [7.223, 0.109, 16.087], [5.488, 7.874, 22.717], [1.451, 6.509, 16.829], [0.191, 6.127, 20.759], [5.439, 9.628, 20.761], [8.721, 8.277, 11.74], [0.236, 4.375, 22.714], [7.965, 2.625, 20.956], [7.967, 6.126, 20.954], [0.961, 5.14, 12.527], [7.076, 7.859, 19.132], [6.418, 0.974, 18.981], [7.318, 5.975, 17.062], [8.175, 6.148, 18.758], [9.761, 4.98, 17.965], [6.253, 9.075, 13.615], [8.295, 4.375, 22.767], [0.821, 6.109, 18.633], [5.436, 2.626, 20.76], [3.047, 7.876, 22.768], [10.25, 3.977, 13.594], [3.724, 9.762, 16.218], [0.186, 2.624, 20.756], [9.44, 2.624, 22.344], [3.044, 4.376, 22.772], [6.276, 8.307, 16.629], [5.486, 4.374, 22.716], [9.443, 9.624, 22.347], [4.221, 7.419, 18.235], [9.44, 6.124, 22.344], [0.239, 0.876, 22.716], [5.305, 6.361, 16.985], [1.604, 4.376, 21.243], [2.717, 9.626, 20.957], [2.203, 0.596, 15.668], [5.439, 6.125, 20.759], [9.41, 8.302, 15.133], [9.715, 7.474, 18.456], [4.572, 4.457, 17.663], [8.297, 0.877, 22.771], [4.191, 9.626, 22.346], [6.854, 0.875, 21.246], [7.846, 4.037, 15.043], [6.93, 9.679, 18.171], [7.46, 8.73, 15.117], [1.216, 9.672, 16.918], [2.714, 2.626, 20.958], [2.718, 6.124, 20.957], [5.738, 3.0, 18.57], [5.487, 0.877, 22.718], [1.603, 0.875, 21.242], [0.122, 9.483, 18.614], [6.124, 2.461, 16.718], [7.966, 9.626, 20.963], [1.606, 7.875, 21.243], [3.781, 1.722, 15.129], [8.297, 7.873, 22.771], [0.238, 7.877, 22.715], [6.853, 4.375, 21.243], [1.535, 4.266, 19.104], [7.965, 2.095, 15.983], [0.497, 2.626, 18.397], [7.231, 9.158, 12.077], [9.584, 3.322, 10.612], [1.637, 8.011, 19.064], [0.976, 6.271, 14.08], [3.794, 7.034, 15.718], [4.062, 8.481, 13.966], [1.021, 0.837, 19.092], [9.634, 5.894, 15.677], [5.205, 0.764, 15.938], [8.801, 10.002, 18.177], [0.338, 8.439, 13.328], [3.426, 3.807, 15.651], [5.385, 5.129, 15.03], [0.1, 6.635, 11.55], [1.862, 0.684, 12.696], [9.348, 2.326, 17.295]]}, "run_times": ["melt and quench of 2 cells with the learned potential PET-MAD, 64 runs (160 atoms): 3,018 to 5,734 s each on 4 vCPUs (AMD EPYC, Intel Xeon).", "r²SCAN relaxation, 128 runs (160 atoms): 147 to 932 s each on 16 vCPUs (AMD EPYC, Intel Xeon).", "HSE06 single point, 4 runs (160 atoms): 391 to 880 s each on 16 vCPUs (AMD EPYC, Intel Xeon)."]}